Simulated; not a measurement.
{"formula": "AgBi2Se3Cl", "space_group": "P2_1/m", "property": "point defect", "of": {"defect": "N on Se's site", "site": ["Se", "2e", 0.0458, 0.25, 0.151]}, "method": {"name": "HSE06 supercell at one k-point, with the atoms held where r²SCAN+rVV10 left them after a search in PBEsol, and corrected for its size", "program": "VASP 6.6.1, with our DFT code for the band gap and the permittivities, and pydefect 0.10.1 for the correction"}, "notes": ["Only the nearest neighbours are listed, so longer bonds may be left out.", "A shallow level's depth isn't the hybrid's own, since the model takes its mass and permittivity from the study in r²SCAN.", "The remaining notes are on the crystal's structure and ground state.", "r²SCAN+rVV10 puts Cu's and Ag's filled d levels too high, so such a compound's gap is typically 0.6 to 1.1 eV too narrow, and can close.", "With spin–orbit coupling a gap in r²SCAN+rVV10 is usually too narrow, so it needn't be nearer the real one than the gap without."], "caution": "Some of these results are doubtful; see the notes after them.", "values": {"host_band_gap_eV": 1.1, "stable_charges": [0, -1], "transition_levels": [{"charges": "0/-1", "above_valence_band_eV": 0.0, "below_conduction_band_eV": 1.1, "kind": "shallow acceptor"}]}, "structure": {"cell": {"a": 8.025, "b": 4.105, "c": 11.145, "beta": 104.13}, "sites": [["Ag", "2e", 0.0488, 0.25, 0.4136], ["Bi", "2e", 0.1912, 0.25, 0.9329], ["Bi", "2e", 0.5334, 0.25, 0.3425], ["Se", "2e", 0.0458, 0.25, 0.151], ["Se", "2e", 0.2024, 0.25, 0.6649], ["Se", "2e", 0.69, 0.25, 0.5884], ["Cl", "2e", 0.5948, 0.25, 0.9021]], "relaxed_in": "r²SCAN+rVV10", "starting_structure": "a measured one from the Crystallography Open Database"}, "ground_state": {"method": "r²SCAN+rVV10", "program": "our DFT code", "energy_above_hull_meV_per_atom": 0, "magnetic_order": "none"}, "notes_on_the_results": {"notes": ["Charges from +1 to −1 were calculated, in a supercell of 56 atoms whose images lie 11.5 Å apart. There, at one mean-value k-point, away from Γ, VASP relaxed ten defect structures with PBEsol, and then, with r²SCAN+rVV10, the best at each charge that the defect held. A relaxation stops, often at its first step in the second functional, once it is predicted to gain under 4 meV more in the first or 8 meV in the second, and that gain is counted. One that runs out of steps may have up to 50 meV left. The size correction (after Kumagai and Oba) uses a static permittivity of 21 to 115 by axis. Of three sites it is on the one that is lowest at a charge of −1, by 0.02 and 0.41 eV in PBEsol. Its other charges were started only there, and on another site its levels may differ.", "VASP then ran HSE06 on two of the defect's structures and on the perfect cell, with the atoms held. Those are the states that were stable in r²SCAN or might become so, and the hybrid hasn't tested any other charge. The valence-band top is the perfect cell's highest level, moved by r²SCAN's step from its k-point to the true top, and the gap of 1.1 eV is HSE06's by our DFT code. These values leave out spin–orbit coupling, which narrows the ground state's gap by 0.23 eV.", "As the Fermi level rises through the gap, the defect's charge goes from 0 to −1. (0/−1) is shallow: no deeper state of its hole was found, and a hydrogen-like model with a calculated band mass of 0.56 free-electron masses binds it by under 0.01 eV. No positive state was found to be stable in the gap.", "Counting from the valence-band top, the study from r²SCAN+rVV10's energies, in the same gap, has (0/−1) shallow, under 0.01 eV from the valence-band top by a hydrogen-like model.", "At a charge of −1, it has 3 Bi at 2.24 Å, where Se had 3 Bi at 2.80 to 2.94 Å and 1 Ag at 2.92 Å (of which 1 Ag is now 3.28 Å away), and lies 0.6 Å off the site.", "In HSE06 some of the charge is in a band at a charge of 0, so that state is left out.", "These further numbers aren't settled. A state at a charge of 0 isn't counted, since some of the charge is in a band. If it is counted, then by HSE06's own states, at 0 and −1, (0/−1) lies 0.02 eV inside the valence band. The energy of so spread a hole depends on the cell. At its one k-point, the perfect crystal's highest filled level lies 0.18 eV below the valence-band top, and the hole gains up to 0.09 eV by exchange with itself."], "on_the_method": {"known_error": "Only two deep acceptors' levels were checked, which were 0.06 and 0.13 eV deeper than measured."}}, "run_times": {"this_property": ["Our DFT code, r²SCAN single point (14 atoms, 30 k-points): 15 s on 4 vCPUs (AMD EPYC).", "Our DFT code, r²SCAN single point (14 atoms, 120 k-points): 10 s on 16 vCPUs (AMD EPYC).", "Our DFT code, r²SCAN single point with band energies, 2 runs (14 atoms, 70 k-points): 16 s (bands at 79 k-points) and 20 s (bands at 134 k-points) on 16 vCPUs (AMD EPYC).", "Our DFT code, r²SCAN single point with band energies, 3 runs (14 atoms, 70 k-points): from 20 s (bands at 5 k-points) to 22 s (bands at 10 k-points) on 4 vCPUs (AMD EPYC), summing to 63 s.", "Our DFT code, HSE06 single point with band energies (14 atoms, 48 k-points, bands at 6 k-points): 5.1 min on 16 vCPUs (AMD EPYC).", "Our DFT code, HSE06 single point (14 atoms, 48 k-points): 3.6 min on 16 vCPUs (AMD EPYC).", "Our DFT code, r²SCAN single point with band energies (14 atoms, 70 k-points, bands at 4 k-points): 19 s on 4 vCPUs (AMD EPYC).", "Our DFT code, r²SCAN DFPT Γ-point phonons, permittivity and Born charges with their ground state (14 atoms, 70 k-points, 270-point k-mesh for the density and further k-points of its own for the field's response): 5.3 min on 16 vCPUs (AMD EPYC).", "Our DFT code, r²SCAN DFPT Γ-point phonons with their ground state (14 atoms, 240 k-points): 2.6 min on 16 vCPUs (AMD EPYC).", "pydefect, finite-size charge corrections, 10 runs: 2 to 4 s each on 4 vCPUs, summing to 25 s.", "Its runs, timed or not, include those on the perfect crystal, and the semilocal search for the defect's structures."]}}